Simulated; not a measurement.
{"formula": "C16H11Cl2NOS", "space_group": "P-1", "property": "effective masses", "method": {"name": "r²SCAN+rVV10 without spin–orbit coupling or phonons, as the bare bands' conductivity masses, averaged over each edge's carriers at 300 K", "program": "The DFT code and BoltzTraP2 26.3.1"}, "notes": ["A carrier's mass is the harmonic mean over directions.", "The distance to the next band is the least at one k-point, among the states within 0.1 eV of the edge.", "A density-of-states mass gives the effective density of states at 300 K, and can lie under the conductivity mass where a band isn't parabolic.", "Values are capped at 50 mₑ. A heavier mass is only rough, and the interpolation's noise can make it far too light.", "Coordinates of k are in the reciprocal axes of the conventional cell.", "The remaining notes are on the crystal's structure and ground state.", "In a crystal of molecules, the gap in r²SCAN+rVV10 was typically 35 to 45% narrower than by G₀W₀ in our tests."], "caution": "Some of these results are doubtful; see the notes after them.", "values": {"electron_mass_mₑ": 8.7, "electron_masses_by_direction_mₑ": {"along [110]": 3.8, "at 22° from [1−11]": 17, "at 19° from [1−1−1]": 49}, "electron_density_of_states_mass_mₑ": 9.6, "effective_density_of_conduction_states_at_300_K_per_cm3": 7.5e+20, "conduction_bottom_at": "zone-boundary point k = (0, 0.5, 0)", "distance_to_the_next_conduction_band_eV": 0.0, "hole_mass_mₑ": 49, "hole_masses_by_direction_mₑ": {"at 3° from the normal to the ac plane": 22, "at 2° from a": "over 50", "at 2° from the normal to the ab plane": "over 50"}, "hole_density_of_states_mass_mₑ": 12, "effective_density_of_valence_states_at_300_K_per_cm3": 1e+21, "valence_top_at": "zone-boundary point k = (0.5, 0.5, 0)", "distance_to_the_next_valence_band_eV": 0.15}, "structure": {"cell": {"a": 7.854, "b": 9.338, "c": 9.854, "alpha": 89.89, "beta": 76.86, "gamma": 83.05}, "sites": [["C", "2i", -0.0026, 0.1359, 0.1326], ["C", "2i", 0.0032, 1.0007, 0.8126], ["C", "2i", 0.1541, 0.7922, 0.9002], ["C", "2i", 0.1551, 0.0685, 0.7902], ["C", "2i", 0.2, 0.5888, 0.0619], ["C", "2i", 0.2564, 0.4335, 0.6021], ["C", "2i", 0.2825, 0.311, 0.5166], ["C", "2i", 0.307, 0.9968, 0.8205], ["C", "2i", 0.3083, 0.8581, 0.8733], ["C", "2i", 0.3143, 0.5986, 0.2776], ["C", "2i", 0.3322, 0.6439, 0.1279], ["C", "2i", 0.3889, 0.4593, 0.6676], ["C", "2i", 0.4346, 0.2141, 0.4987], ["C", "2i", 0.4384, 0.7585, 0.4303], ["C", "2i", 0.4553, 0.6348, 0.3467], ["C", "2i", 0.4698, 0.708, 0.0597], ["H", "2i", 0.0434, 0.6027, 0.9299], ["H", "2i", 0.1162, 0.9453, 0.2113], ["H", "2i", 0.1161, 0.1884, 0.1135], ["H", "2i", 0.1561, 0.176, 0.7487], ["H", "2i", 0.1359, 0.5074, 0.616], ["H", "2i", 0.1847, 0.6452, 0.3383], ["H", "2i", 0.3123, 0.4819, 0.278], ["H", "2i", 0.3731, 0.5564, 0.7317], ["H", "2i", 0.4281, 0.0462, 0.8014], ["H", "2i", 0.4526, 0.1181, 0.4335], ["H", "2i", 0.426, 0.2767, 0.8876], ["O", "2i", 0.1409, 0.4762, 0.1071], ["N", "2i", 0.1432, 0.653, 0.9537], ["S", "2i", 0.4861, 0.2328, 0.1114], ["Cl", "2i", 0.1209, 0.2738, 0.4324], ["Cl", "2i", 0.2546, 0.8866, 0.4481]], "relaxed_in": "r²SCAN+rVV10", "starting_structure": "a measured one from the Crystallography Open Database"}, "ground_state": {"method": "r²SCAN+rVV10", "program": "dft", "energy_above_hull_meV_per_atom": 261, "magnetic_order": "none"}, "notes_on_the_results": {"notes": ["Holes, whose edge lies at the zone-boundary point k = (0.5, 0.5, 0): 22.1 mₑ at 3° from the normal to the ac plane, 79 at 2° from a and 260 at 2° from the normal to the ab plane, with a harmonic mean of 48.6. Their density-of-states mass, with all bands and valleys, is 11.9 mₑ. At the edge's own wavevector, the next band lies 0.20 eV lower. Among the states within 0.1 eV of the edge, that vertical distance falls to about 0.15 eV.", "HSE06 puts the conduction bottom at zone-boundary point k = (0.5, 0, 0), so the electrons' masses may differ from these.", "The remaining notes are on the crystal's structure and ground state.", "Its volume ends 6% smaller than in the measured structure from which it began. The calculation leaves out thermal and zero-point expansion."], "on_the_method": {"known_error": "We have no test on crystals of molecules or on bands as narrow as its electrons' and holes', whose masses depend strongly on the functional, and whose real carriers often hop as small polarons."}}, "run_times": {"this_property": ["r²SCAN+rVV10 single point with band energies, 6 runs (64 atoms, 18 k-points): from 13 s (bands at 1 k-point) to 1.7 min (bands at 320 k-points) on 16 vCPUs, summing to 5.3 min.", "BoltzTraP2, band interpolation and Boltzmann transport (64 atoms, 4 bands, 332 irreducible k-points): 5 s on 4 vCPUs (Intel Xeon).", "Together these used 85 vCPU-minutes."]}}